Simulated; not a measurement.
{"formula": "Ag4B9Se9", "space_group": "P-1", "property": "electric field gradients and quadrupole couplings", "method": {"name": "r²SCAN", "program": "dft", "known_error": "In our tests on 74 crystals, 83 quadrupole couplings of various elements lay typically 10% from the measured ones, and within 25% four times in five, though small ones can be far off."}, "notes": ["The gradients are for atoms at rest. Vzz is the tensor's principal value of largest size. A coupling is the size of eQVzz/h, for the isotope's tabulated quadrupole moment Q (Stone, IAEA, INDC(NDS)-0833, 2021). A site's number counts its element's sites in the structure's order.", "The remaining notes are on the crystal's structure and ground state.", "r²SCAN puts Cu's and Ag's filled d levels too high, so such a compound's gap is typically 0.6 to 1.1 eV too narrow, and can close."], "caution": "Some of these results are doubtful; see the notes after them.", "values": {"sites": {"Ag1": {"Vzz_1e21_V_per_m2": 10.6, "asymmetry": 0.58}, "Ag2": {"Vzz_1e21_V_per_m2": 5.69, "asymmetry": 0.78}, "Ag3": {"Vzz_1e21_V_per_m2": 12.1, "asymmetry": 0.75}, "Ag4": {"Vzz_1e21_V_per_m2": 12.3, "asymmetry": 0.58}, "B1": {"Vzz_1e21_V_per_m2": 0.37, "asymmetry": 0.53, "Vzz_axis": "at 57° to its shortest bond (to B)", "isotope": "11B", "quadrupole_coupling_size_MHz": 0.363, "highest_NQR_line_MHz": 0.19}, "B2": {"Vzz_1e21_V_per_m2": 0.21, "asymmetry": 0.65, "Vzz_axis": "at 59° to its shortest bond (to B)", "isotope": "11B", "quadrupole_coupling_size_MHz": 0.201, "highest_NQR_line_MHz": 0.107}, "B3": {"Vzz_1e21_V_per_m2": 0.43, "asymmetry": 0.32, "Vzz_axis": "at 59° to its shortest bond (to B)", "isotope": "11B", "quadrupole_coupling_size_MHz": 0.42, "highest_NQR_line_MHz": 0.213}, "B4": {"Vzz_1e21_V_per_m2": 0.43, "asymmetry": 0.28, "Vzz_axis": "at 57° to its shortest bond (to B)", "isotope": "11B", "quadrupole_coupling_size_MHz": 0.425, "highest_NQR_line_MHz": 0.215}, "B5": {"Vzz_1e21_V_per_m2": 0.141, "asymmetry": 0.41, "Vzz_axis": "at 42° to its shortest bond (to B)", "isotope": "11B", "quadrupole_coupling_size_MHz": 0.138, "highest_NQR_line_MHz": 0.071}, "B6": {"Vzz_1e21_V_per_m2": 1.76, "asymmetry": 0.3, "Vzz_axis": "at 87° to its shortest bond (to Se)", "isotope": "11B", "quadrupole_coupling_size_MHz": 1.73, "highest_NQR_line_MHz": 0.877}, "B7": {"Vzz_1e21_V_per_m2": 0.31, "asymmetry": 0.61, "Vzz_axis": "at 53° to its shortest bond (to B)", "isotope": "11B", "quadrupole_coupling_size_MHz": 0.304, "highest_NQR_line_MHz": 0.161}, "B8": {"Vzz_1e21_V_per_m2": 2.15, "asymmetry": 0.38, "Vzz_axis": "at 89° to its shortest bond (to Se)", "isotope": "11B", "quadrupole_coupling_size_MHz": 2.11, "highest_NQR_line_MHz": 1.08}, "B9": {"Vzz_1e21_V_per_m2": 2.21, "asymmetry": 0.17, "Vzz_axis": "at 89° to its shortest bond (to Se)", "isotope": "11B", "quadrupole_coupling_size_MHz": 2.17, "highest_NQR_line_MHz": 1.09}, "Se1": {"Vzz_1e21_V_per_m2": 21.0, "asymmetry": 0.89}, "Se2": {"Vzz_1e21_V_per_m2": 26.1, "asymmetry": 0.96}, "Se3": {"Vzz_1e21_V_per_m2": -24.9, "asymmetry": 0.68}, "Se4": {"Vzz_1e21_V_per_m2": 19.7, "asymmetry": 0.96}, "Se5": {"Vzz_1e21_V_per_m2": -22.4, "asymmetry": 0.35}, "Se6": {"Vzz_1e21_V_per_m2": 25.7, "asymmetry": 0.92}, "Se7": {"Vzz_1e21_V_per_m2": 22.2, "asymmetry": 0.63}, "Se8": {"Vzz_1e21_V_per_m2": 13.8, "asymmetry": 0.8}, "Se9": {"Vzz_1e21_V_per_m2": 14.4, "asymmetry": 0.92}}}, "structure": {"cell": {"a": 9.585, "b": 9.682, "c": 9.979, "alpha": 80.87, "beta": 84.36, "gamma": 86.18}, "sites": [["Ag", "2i", 0.0521, 0.4051, 0.1024], ["Ag", "2i", 0.391, 0.6179, 0.4934], ["Ag", "2i", 0.3922, 0.6076, 0.0501], ["Ag", "2i", 0.4001, 0.9117, 0.9065], ["B", "2i", 0.0491, 0.829, 0.5349], ["B", "2i", 0.0572, 0.9171, 0.3646], ["B", "2i", 0.0816, 0.9496, 0.644], ["B", "2i", 0.0927, 0.0939, 0.3715], ["B", "2i", 0.1092, 0.1153, 0.5423], ["B", "2i", 0.1666, 0.6631, 0.7748], ["B", "2i", 0.1728, 0.9569, 0.4806], ["B", "2i", 0.2959, 0.3107, 0.3684], ["B", "2i", 0.3442, 0.8483, 0.2568], ["Se", "2i", 0.1126, 0.6291, 0.5967], ["Se", "2i", 0.1545, 0.8314, 0.2079], ["Se", "2i", 0.1661, 0.8578, 0.8145], ["Se", "2i", 0.2198, 0.2117, 0.2332], ["Se", "2i", 0.2367, 0.5022, 0.8992], ["Se", "2i", 0.2444, 0.258, 0.5617], ["Se", "2i", 0.3756, 0.904, 0.4325], ["Se", "2i", 0.4313, 0.4502, 0.3031], ["Se", "2i", 0.488, 0.1845, 0.8655]], "relaxed_in": "r²SCAN", "starting_structure": "a guess, made by putting other elements into another crystal's structure, and relaxing or resizing it with learned potentials"}, "ground_state": {"method": "r²SCAN", "program": "dft", "energy_above_hull_meV_per_atom": 0, "magnetic_order": "none"}, "notes_on_the_results": {"notes": ["By Löwdin's projections, B6's p orbital along the axis of Vzz holds 0.73 electrons, and the two across it 0.83 each on average; B8's p orbital along the axis of Vzz holds 0.64 electrons, and the two across it 0.83 each on average; B9's p orbital along the axis of Vzz holds 0.66 electrons, and the two across it 0.83 each on average. These counts move charge from anions to cations, so they compare only between sites with like neighbours, and to about 0.03 electron. In our tests an imbalance of under 0.2 electron followed the gradient poorly.", "Where the asymmetry is near 1, Vzz's sign and axis say little.", "The remaining notes are on the crystal's structure and ground state.", "The crystal's relaxation began in space group P1 with 44 atoms in the primitive cell, and ended within 0.03 Å of the higher symmetry of space group P-1."]}, "run_times": {"this_property": ["r²SCAN single point with electric field gradients (44 atoms, 48 k-points): 70 s on 16 vCPUs (AMD EPYC).", "r²SCAN single point (44 atoms, 48 k-points): 1.8 min on 16 vCPUs (AMD EPYC).", "Together these used 47 vCPU-minutes."]}}